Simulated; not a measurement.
{"material": "amorphous Ta₀.₆Nb₀.₄O₂.₅ on Si₃Ge", "family": "amorphous insulators on silicon, germanium and other cubic channels", "design": {"channel": "Si3Ge", "host": "Ta", "guest": "Nb", "share": 0.4, "nitrogen": 0}, "what": "band alignment of amorphous Ta₀.₆Nb₀.₄O₂.₅ and Si₃Ge(001), as the mean of 10 stacks", "method": "A stack is periodic, with two abrupt interfaces on Si₃Ge(001), and has no native oxide, interlayer, hydrogen or fixed charge. The insulator has just enough extra anions to take the electrons of the faces' cut bonds. The channel is an unstrained, ordered cell of eight atoms, and not a random alloy. The insulator was melted and quenched between the faces by the learned potential PET-MAD, with every mass set to 25 u, under restraints that keep the channel whole, its back bonds free of anions, the anions apart and the film unpolarised. Then r²SCAN relaxed it for up to about eight steps at one k-point, with the channel's inner planes held, and lined up the two sides by the potentials at their atoms. The insulator's edges are medians over 6 cells of the glass alone, which PET-MAD quenched and r²SCAN relaxed. They are from PBE0 with 1/ε∞ of exact exchange, in one snapshot of PET-MAD's zero-point and 300 K vibrations. The channel's edges are HSE06's at r²SCAN's lattice, with the valence edge raised as spin–orbit coupling raises r²SCAN's. The code is our DFT code, but for the channel's lattice and spin–orbit shift and the glass's ε∞, which are VASP's. The optical permittivity is from r²SCAN in VASP.", "check_against_measurements": {"summary": "This method failed its check, against internal photoemission from one group on 12 channels and photoemission from seven groups on silicon. Between channels, a change in the insulator's conduction edge over the channel's valence edge was 0.68 eV off (root mean square), where 0.5 was allowed and predicting no change gives 0.70. A change of insulator was 0.69 eV off for electrons, against 0.64, and 0.87 for holes, against 0.92. Without silica, both were about twice as far off as predicting no change. Against internal photoemission, the conduction edges of insulators other than silica lay 0.5 eV too low on silicon, on average, and 0.5 eV too high on germanium. Barriers for holes were 0.7 eV too high on average, and Al₂O₃'s and HfO₂'s on silicon 0.9 to 2.3 eV too high. Nine of the alloy channels weren't compared, SiGe among them. The channel's gap, which the barrier for electrons subtracts, is unchecked, as are the density, the permittivity and the bonds.", "properties": {}}, "caveats": ["The potential feels no long-range field, and it sets where the ions near the interface end up, and so the interface's dipole. Melting eight pairs again in r²SCAN moved their mean barriers by up to 0.7 eV, and the standard errors leave that out.", "A stack has a gap if r²SCAN gives it over 0.3 eV at its one k-point. The others are averaged in, and the mean is unsound if they are the majority.", "By our own rule, a cell is partly crystallised if its cations' strongest Bragg peak is over half a perfect crystal's. Glassy ones have 0.15 to 0.4 of it, and some lie between.", "The hybrid's gaps of these glasses can miss those of real films by about 2 eV either way. Silica's is 9.9 eV against a measured 8.9 (Afanas'ev and Stesmans, 2000)."], "against_photoemission": "This very pair wasn't compared. In the check's Ta₂O₅ on Si, the barrier for holes is 0.53 eV above one group's measured value. This design may miss by another amount.", "percent_of_stacks_with_a_gap": 70.0, "channel_gap_ev": 0.915, "values": {"electron_barrier_ev": 0.557, "hole_barrier_ev": 3.958, "insulator_gap_ev": 5.43, "density_g_cm3": 5.478, "optical_permittivity": 3.893}, "standard_errors_of_sampling": {"electron_barrier_ev": 0.087, "hole_barrier_ev": 0.084, "insulator_gap_ev": 0.098, "density_g_cm3": 0.134, "optical_permittivity": 0.083}, "standard_deviation_between_stacks_ev": 0.199, "with_the_glass_edges_from": {"r2scan": {"electron_barrier_ev": -0.2, "hole_barrier_ev": 2.943}, "hse06": {"electron_barrier_ev": 0.158, "hole_barrier_ev": 3.642}, "dielectric_dependent_pbe0_at_rest": {"electron_barrier_ev": 0.536, "hole_barrier_ev": 4.065}}, "partly_crystallised_but_counted_with_the_rest": {"stacks": "0 of 10", "cells_of_the_glass": "0 of 6"}, "definitions": "The barrier for holes is the channel's valence edge less the insulator's, and that for electrons is the insulator's conduction edge less the channel's. By our own rule, the glass's valence edge passes over one filled level for every 20 anions, which in oxides usually puts it 0.2 to 0.7 eV under the highest, and with nitrogen can put it further. Its conduction edge passes over up to as many empty levels that are spread over fewer than ten atoms.", "run_times": ["r²SCAN and HSE06 on the channel's crystal in our DFT code (8 atoms): 120 s on 16 vCPUs (Intel Xeon).", "melt, quench and vibrations of the glass with PET-MAD, 6 runs (98 atoms): 1,461 to 2,230 s each on 4 vCPUs (AMD EPYC).", "r²SCAN relaxation of the glass in our DFT code, 6 runs (98 atoms): 199 to 407 s each on 16 vCPUs (AMD EPYC).", "levels of the glass in our DFT code, once with HSE06 and twice with dielectric-dependent PBE0, 6 runs (98 atoms): 219 to 662 s each on 16 vCPUs (AMD EPYC, Intel Xeon).", "melt and quench of the insulator on the channel with PET-MAD, 10 runs (216 atoms): 791 to 1,218 s each on 16 vCPUs (AMD EPYC, Intel Xeon).", "r²SCAN relaxation of the stack in our DFT code, 10 runs (216 atoms): 225 to 637 s each on 16 vCPUs (AMD EPYC, Intel Xeon)."]}